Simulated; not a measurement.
{"formula": "ErPdBi", "space_group": "F-43m", "property": "the elastic constants, and the bulk, shear and Young's moduli", "method": {"name": "small strains, starting from the crystal as relaxed in vdW-DF2", "program": "VASP 6.6.1", "run_in": "vdW-DF2", "as_run": ["VASP strained the relaxed crystal, in vdW-DF2."], "in_general": "The cell is strained slightly along each independent direction, its atoms are relaxed, and the elastic constants are read from the stresses, in the ground state's own method and magnetic order. The moduli are Hill's means for a dense polycrystal at 0 K. They say how a perfect crystal gives at first, and nothing of when it yields or breaks. Our DFT code, VASP or ABINIT gives the forces and stresses, and our own scripts fit the constants to them. Outside our DFT code they also relax the atoms, and they correct VASP's stress for its cutoff.", "caveats": ["Our PAW files hold the 4f electrons of Er in the core, as those of a trivalent ion, so its 4f moments and levels are left out unless a method treats that shell by name."]}, "notes": ["VASP strained the relaxed crystal, in vdW-DF2."], "structure": {"cell": {"a": 6.89}, "sites": [["Er", "4a", 0, 0, 0], ["Pd", "4c", 0.25, 0.25, 0.25], ["Bi", "4b", 0.5, 0.5, 0.5]], "relaxed_in": "vdW-DF2", "starting_structure": "a calculated one from the Materials Project"}, "values": {"bulk_modulus_in_GPa": 66, "shear_modulus_in_GPa": 26, "Young's_modulus_in_GPa": 70}, "notes_on_the_results": {"notes": ["Elastic constants in GPa (atoms relaxed under strains of about 2%): C₁₁ = 96.8, C₁₂ = 51.2, C₄₄ = 29.2.", "A polycrystal, by Hill's mean: bulk modulus 66.4 GPa, shear modulus 26.4 GPa, Young's modulus 70.0 GPa, Poisson's ratio 0.32."]}, "run_times": {"this_calculation": ["The learned potential PET-OMat, finite-difference Hessian to precondition DFT's relaxation, 2 runs (3 atoms): 10 s each on 4 vCPUs (AMD EPYC).", "VASP, vdW-DF2 relaxation in a fixed cell for the elastic constants, 2 runs (3 atoms, 15×15×15 k-mesh, 3 steps): 5.5 to 7.3 min each on 16 vCPUs.", "Together these used 3.4 vCPU-hours."]}}